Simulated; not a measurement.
{"formula": "K2BaThO4", "space_group": "P2/m", "property": "electric field gradients and quadrupole couplings", "method": {"name": "r²SCAN", "program": "dft", "known_error": "In our tests on 74 crystals, 83 quadrupole couplings of various elements lay typically 10% from the measured ones, and within 25% four times in five, though small ones can be far off."}, "notes": ["The gradients are for atoms at rest. Vzz is the tensor's principal value of largest size. A coupling is the size of eQVzz/h, for the isotope's tabulated quadrupole moment Q (Stone, IAEA, INDC(NDS)-0833, 2021). A site's number counts its element's sites in the structure's order.", "Spin–orbit coupling is left out, which can move the gradients at and beside Th. In our tests it moved some heavy elements' by next to nothing, and Bi's in Bi₂Se₃ by over half.", "We haven't compared a gradient at Th with measurement, so the known error doesn't cover it.", "The remaining notes are on the crystal's structure and ground state.", "The gap in r²SCAN is typically 20 to 30% too narrow, by our tests.", "With spin–orbit coupling a gap in r²SCAN is usually too narrow, so it needn't be nearer the real one than the gap without."], "caution": "Some of these results are doubtful; see the notes after them.", "structure": {"cell": {"a": 6.641, "b": 3.757, "c": 6.707, "beta": 110.67}, "sites": [["K", "1a", 0, 0, 0], ["K", "1f", 0, 0.5, 0.5], ["Ba", "1e", 0.5, 0.5, 0], ["Th", "1g", 0.5, 0, 0.5], ["O", "2m", 0.3069, 0, 0.719], ["O", "2n", 0.3031, 0.5, 0.2935]], "relaxed_in": "r²SCAN", "starting_structure": "a calculated one from the Alexandria database"}, "values": {"sites": {"K1": {"Vzz_1e21_V_per_m2": -2.01, "asymmetry": 0.74, "Vzz_axis": "at 40° to its shortest bond (to O)", "isotope": "39K", "quadrupole_coupling_size_MHz": 2.93, "highest_NQR_line_MHz": 1.6}, "K2": {"Vzz_1e21_V_per_m2": 2.94, "asymmetry": 0.95, "Vzz_axis": "at 70° to its shortest bond (to O)", "isotope": "39K", "quadrupole_coupling_size_MHz": 4.28, "highest_NQR_line_MHz": 2.44}, "Ba": {"Vzz_1e21_V_per_m2": 22.3, "asymmetry": 0.8, "isotope": "137Ba", "quadrupole_coupling_size_MHz": 127, "highest_NQR_line_MHz": 70.0}, "Th": {"Vzz_1e21_V_per_m2": 51.7, "asymmetry": 0.24, "isotope": "229Th", "quadrupole_coupling_size_MHz": 3887, "highest_NQR_line_MHz": 1153}, "O1": {"Vzz_1e21_V_per_m2": 1.51, "asymmetry": 0.16, "isotope": "17O", "quadrupole_coupling_size_MHz": 0.937, "highest_NQR_line_MHz": 0.28}, "O2": {"Vzz_1e21_V_per_m2": -1.45, "asymmetry": 0.51, "isotope": "17O", "quadrupole_coupling_size_MHz": 0.897, "highest_NQR_line_MHz": 0.257}}}, "ground_state": {"method": "r²SCAN", "program": "dft", "energy_above_hull_meV_per_atom": 28, "magnetic_order": "none"}, "notes_on_the_results": {"notes": ["Where the asymmetry is near 1, Vzz's sign and axis say little."]}, "run_times": {"this_property": ["r²SCAN single point with electric field gradients (8 atoms, 240 k-points): 16 s on 4 vCPUs (Intel Xeon)."]}}